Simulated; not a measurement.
{"formula": "Rb4Be3O5", "space_group": "C2/c", "property": "band gap", "method": {"name": "HSE06, without phonons or spin–orbit coupling, but for the values that name the coupling", "program": "dft", "known_error": "In our tests on four oxides of alkali or alkaline-earth metals to which it gave over 4 eV, HSE06 was 1.0 to 1.7 eV narrower than the measured band gap."}, "notes": ["HSE06's band edges were sought on its k-mesh, at points where the ground state's bands lie at or near their edges, and where its own levels pointed to a narrower gap. So a place that symmetry doesn't fix is usually taken from those bands, and is only rough.", "Coordinates of k are in the reciprocal axes of the conventional cell.", "In hindsight, the tests on four oxides probably overstate HSE06's error by about a fifth, since for Li₂O and CaO they set its indirect gap against a measured one that is probably direct. With its direct gaps for those two, HSE06 is about 0.8 to 1.35 eV too narrow."], "structure": {"cell": {"a": 10.828, "b": 7.266, "c": 11.297, "beta": 117.98}, "sites": [["Rb", "8f", 0.1646, 0.101, 0.0926], ["Rb", "8f", 0.1677, 0.4124, 0.574], ["Be", "4e", 0, 0.2323, 0.25], ["Be", "4e", 0, 0.5217, 0.25], ["Be", "4e", 0, 0.8117, 0.25], ["O", "4e", 0, 0.0225, 0.25], ["O", "8f", 0.0541, 0.3218, 0.8722], ["O", "8f", 0.117, 0.3626, 0.2571]], "relaxed_in": "r²SCAN", "starting_structure": "a guess, made by putting other elements into another crystal's structure, and relaxing or resizing it with learned potentials"}, "values": {"band_gap_eV": 4.59, "gap_type": "indirect, but nearly direct", "valence_top_at": "near k = (0.29, 0, 0.29)", "conduction_bottom_at": "Γ", "least_direct_gap_eV": 4.6, "least_direct_gap_at": "Γ", "band_gap_with_spin_orbit_eV": 4.59}, "ground_state": {"method": "r²SCAN", "program": "dft", "energy_above_hull_meV_per_atom": 0, "band_gap_eV": 3.71, "magnetic_order": "none"}, "notes_on_the_results": {"notes": ["Spin–orbit coupling doesn't change the gap in r²SCAN on this structure, and so is taken not to change HSE06's."]}, "run_times": {"this_property": ["HSE06 single point with band energies (24 atoms, 15 k-points, bands at 6 k-points): 12 s on 16 vCPUs (AMD EPYC).", "r²SCAN+SOC single point with band energies (24 atoms, 30 k-points, with a search for the band edges over many further k-points): 16 s on 16 vCPUs (AMD EPYC).", "Together these used 7.5 vCPU-minutes.", "Of these, the runs added for a study of the band edges with spin–orbit coupling (methods run: r²SCAN+SOC) used 4.3 vCPU-minutes.", "A calculation may also rest on runs that weren't added for it."]}}